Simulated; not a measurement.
{"what": "The passage of one Li atom through monolayer h-BN with a divacancy.", "series": ["Metals through monolayer h-BN with a divacancy (the metal changes)", "Li through openings in monolayer h-BN (the opening changes)", "Li through sheets with a divacancy (the sheet changes)"], "method": "Plane-wave PAW DFT in our DFT code, with a smooth cutoff about 510 eV, Gaussian smearing of 0.01 eV, a dipole correction and a search for lower electronic states at each minimum and top. Structures, and every value that names no other method, are from r²SCAN+rVV10 on Γ alone, at its own lattice constant. The values of HSE06+rVV10, rev-vdW-DF2, RPBE are single points at those structures, and not their own minima or saddles. HSE06's rVV10 has our DFT code's own fitted damping. RPBE has no dispersion. The periodic cell is neutral, with one guest, and the sheet free-standing, with no substrate, metal film or field. Energies are static, with no zero-point or thermal terms, and with collinear spin and no spin–orbit coupling.", "search": "The learned potential PET-MAD-S 1.6 proposed the structures: it dropped the atom on up to ten spots of each face (or of one, where they're alike) and put it at 16 random places in the sheet, all within 2.5 Å of the defect's middle, and relaxed 3 ways through, of which 1 had its minima relaxed in DFT. The minima and tops given here were then relaxed in r²SCAN+rVV10, with every atom free and the cell fixed, the tops by a climbing elastic band. The atom was also dropped into the widest channel in r²SCAN+rVV10 itself. The path is the lowest over all those hops, which may be joined through copies by symmetry. Hops that looked far lower than the highest weren't climbed. No path was tried on which the atom stays behind in place of one of the sheet's, so a lower route may exist.", "lab_check": "The barriers are unchecked, as we found no measured one for a metal's passage through a known opening. Against related measurements, mostly on supported sheets or bulk crystals, r²SCAN+rVV10 missed two of our marks. Taking a top under the free atom's energy plus 0.3 eV as passable, it gave 4 of 5 reported outcomes (3 of them inferred with DFT's help), but not the only one that was blocked, Au at bilayer silica. For K on graphene it gave a binding 46% (0.46 eV) stronger, and a height just over 7% lower, than those on graphite, against marks of 25% and 7%. It met our marks on 6 bond lengths in graphene's holes (1.2% off on average; 4 are EXAFS fits of N-doped carbon powders) and on adatoms' sites and magnetism (5 of 6 right, but not Co's site).", "known_errors": "The search can miss a lower path or minimum. A second one, with other random starts and twice the effort, moved 5 of 58 random cases' barriers by over 0.1 eV: one down by 0.4 eV (53%), and four up by 8 to 14%. Another learned potential led DFT to a barrier over 0.1 eV lower in 2 of 27 (by 4 to 5%), and to such a deeper minimum in 1 of 28 (by 7% of its binding). Cells about twice as large moved 10 barriers by 0.05 eV on average (1.5% of their mean, but 45% of the smallest), and their binding energies by up to 7%, though the cases that depend most on the k-mesh weren't among them. In 4 cases VASP, on the same structures, differed by up to 0.02 eV in the barrier (at most 8%) and up to 0.13 eV in the binding energy (29% of that one).", "definitions": "A minimum counts if the guest has pulled none of the sheet's atoms from its place and lies within 3.3 Å of the defect's axis, or else only where no other was found. A landing is the lowest such one that an atom dropped from that side relaxed into, which can lie within the sheet, or at which the proposed paths stopped at over 0.5 Å from the middle on that side, if the way from there has the same top. A barrier is the path's top over that landing, so it leaves out the energy to get away again afterwards. The binding energy is the free atom's and the empty sheet's, less that of the deepest minimum that counts, which needn't lie on the path. A height is over the sheet's middle plane, as that lies about the atom. The solid metal is bcc Li.", "empty_sheet": {"cell": "B35N35", "unstrained_lattice_constant_A": 2.499, "faces_are_alike": true, "widest_straight_channel_radius_to_the_nuclei_A": 1.9, "buckling_A": 0.02, "cell_moment_muB": {"r²SCAN+rVV10": 0.0, "HSE06+rVV10": 0.0, "rev-vdW-DF2": 0.0, "RPBE": 0.0}, "highest_filled_and_lowest_empty_level_from_the_upper_vacuum_eV": {"r²SCAN+rVV10": [-6.04, -4.43], "HSE06+rVV10": [-6.59, -4.02]}, "about": "This is the lowest form that was found from starts near the plain cut. One whose atoms have hopped to other sites could be lower.", "largest_move_as_the_opening_relaxed_A": 0.24}, "free_atom_moment_muB": {"r²SCAN+rVV10": 1.0, "HSE06+rVV10": 1.0, "rev-vdW-DF2": 1.0, "RPBE": 1.0}, "outcome": "In r²SCAN+rVV10 the opening holds the atom 4.5 eV more tightly than the perfect sheet does, so getting away costs more than passing.", "energies": {"barrier_from_above_eV": {"r²SCAN+rVV10": 0.49, "HSE06+rVV10": 0.49, "rev-vdW-DF2": 0.5, "RPBE": 0.53}, "binding_energy_eV": {"r²SCAN+rVV10": 4.69, "HSE06+rVV10": 4.7, "rev-vdW-DF2": 4.66, "RPBE": 4.37}, "top_over_the_free_atom_eV": {"r²SCAN+rVV10": -4.2, "HSE06+rVV10": -4.21, "rev-vdW-DF2": -4.16, "RPBE": -3.84}, "deepest_minimum_over_the_solid_metal_eV": {"r²SCAN+rVV10": -3.07}, "top_over_the_solid_metal_eV": {"r²SCAN+rVV10": -2.58}, "deepest_minimum_over_an_adatom_on_the_perfect_sheet_eV": {"r²SCAN+rVV10": -4.55, "HSE06+rVV10": -4.56, "rev-vdW-DF2": -4.48, "RPBE": -4.44}, "top_over_an_adatom_on_the_perfect_sheet_eV": {"r²SCAN+rVV10": -4.05, "HSE06+rVV10": -4.07, "rev-vdW-DF2": -3.98, "RPBE": -3.9}}, "agreement": {"barrier_from_above": "The 4 functionals span 0.04 eV (8% of r²SCAN+rVV10's value), and agree on the sign.", "binding_energy": "The 4 functionals span 0.33 eV (7% of r²SCAN+rVV10's value), and agree on the sign.", "top_over_the_free_atom": "The 4 functionals span 0.37 eV (9% of r²SCAN+rVV10's value), and agree on the sign."}, "rates": {"about": "log₁₀ of the passages a second of an atom at the upper landing, by Arrhenius's law with an assumed, and not calculated, attempt frequency of 10¹³ per second. It leaves out getting away on the far side, and the atom's leaving by easier ways.", "at_100_C": {"r²SCAN+rVV10": 6.4, "HSE06+rVV10": 6.4, "rev-vdW-DF2": 6.2, "RPBE": 5.8, "spread_in_decades": 0.5}, "at_400_C": {"r²SCAN+rVV10": 9.3, "HSE06+rVV10": 9.3, "rev-vdW-DF2": 9.3, "RPBE": 9.0, "spread_in_decades": 0.3}}, "landing_from_above": {"height_A": 1.12, "nearest_neighbours_A": {"N": [1.9, 1.9]}, "guest_hirshfeld_moment_muB": 0.01, "guest_bader_charge_e": 0.89, "largest_move_of_a_sheet_atom_A": 0.34, "cell_moment_muB": {"r²SCAN+rVV10": 1.0, "HSE06+rVV10": 1.0, "rev-vdW-DF2": 1.0, "RPBE": 1.0}, "highest_filled_and_lowest_empty_level_from_the_upper_vacuum_eV": {"r²SCAN+rVV10": [-5.58, -4.12], "HSE06+rVV10": [-6.04, -3.88]}}, "top_of_the_path": {"height_A": 0.0, "nearest_neighbours_A": {"N": [1.81, 1.81], "B": [2.15, 2.15]}, "guest_hirshfeld_moment_muB": 0.03, "guest_bader_charge_e": 0.86, "largest_move_of_a_sheet_atom_A": 0.29, "cell_moment_muB": {"r²SCAN+rVV10": 1.0, "HSE06+rVV10": 1.0, "rev-vdW-DF2": 1.0, "RPBE": 1.0}, "highest_filled_and_lowest_empty_level_from_the_upper_vacuum_eV": {"r²SCAN+rVV10": [-5.89, -4.82], "HSE06+rVV10": [-6.4, -4.6]}, "energy_of_bending_the_sheet_alone_eV": 0.3}, "path": {"about": "From above to below, in r²SCAN+rVV10. Energies count from the landing from above, and the images' include the smearing's entropy.", "steps": [{"minimum_eV": 0.0, "height_A": 1.12, "nearest_neighbours_A": {"N": [1.9, 1.9]}}, {"hop": "climbed", "top_eV": 0.49, "images_height_A": [1.12, 0.89, 0.0, -0.89, -1.12], "images_eV": [0.0, 0.07, 0.49, 0.07, 0.0], "images_cell_moment_muB": [1.0, 1.0, 1.0, 1.0, 1.0]}, {"minimum_eV": 0.0, "height_A": -1.12, "nearest_neighbours_A": {"N": [1.9, 1.9]}}], "crosses_this_far_from_the_axis_A": 0.3}, "structures": {"about": "Cartesian positions in Å, from r²SCAN+rVV10, of the guest and of 24 of the sheet's atoms about its way.", "cell": [[14.996, 0.0, 0.0], [-7.498, 12.987, 0.0], [0.0, 0.0, 14.0]], "empty": ["B -1.95 2.53 0.00", "N -0.71 1.88 0.00", "N -1.90 3.98 0.00", "B 1.90 -3.95 0.00", "B 0.79 -1.63 0.00", "N 1.93 -2.51 0.00", "B 1.81 0.13 0.00", "N 3.14 -0.41 0.00", "B 0.60 2.41 0.00", "N 1.81 1.63 0.00", "B -0.63 4.66 0.00", "N 0.61 3.90 0.00", "B 3.19 -1.84 0.00", "B 4.37 0.33 0.00", "B 3.07 2.43 0.00", "N -4.39 -0.34 0.00", "B -4.35 -1.78 0.00", "N -3.07 -2.48 0.00", "B -3.17 0.42 0.00", "N -1.98 -0.32 -0.01", "N -3.20 1.85 0.00", "B -0.57 -3.87 0.00", "B -1.79 -1.72 0.00", "N -0.51 -2.38 0.00"], "landing_from_above": ["Li -0.37 0.21 1.24", "B -1.91 2.53 0.18", "N -0.68 1.85 0.33", "N -1.90 3.98 0.08", "B 1.89 -3.96 -0.05", "B 0.76 -1.68 0.02", "N 1.92 -2.51 -0.04", "B 1.83 0.18 0.02", "N 3.14 -0.40 -0.03", "B 0.57 2.46 0.09", "N 1.81 1.66 0.03", "B -0.63 4.67 0.02", "N 0.61 3.93 0.01", "B 3.18 -1.84 -0.05", "B 4.38 0.34 -0.05", "B 3.07 2.45 -0.02", "N -4.39 -0.35 0.08", "B -4.36 -1.79 0.02", "N -3.09 -2.50 0.01", "B -3.14 0.39 0.18", "N -1.94 -0.34 0.33", "N -3.17 1.83 0.14", "B -0.59 -3.89 -0.02", "B -1.84 -1.72 0.09", "N -0.54 -2.40 0.03"], "top_of_the_path": ["Li -0.27 0.15 0.00", "B -1.92 2.54 -0.11", "N -0.70 1.89 -0.27", "N -1.90 3.99 -0.07", "B 1.90 -3.97 -0.01", "B 0.77 -1.72 0.01", "N 1.93 -2.53 0.00", "B 1.88 0.19 -0.01", "N 3.16 -0.41 0.00", "B 0.57 2.47 -0.10", "N 1.81 1.67 -0.02", "B -0.63 4.67 -0.06", "N 0.62 3.94 -0.06", "B 3.19 -1.84 0.00", "B 4.39 0.34 0.01", "B 3.08 2.46 0.00", "N -4.41 -0.35 0.07", "B -4.36 -1.79 0.06", "N -3.10 -2.50 0.06", "B -3.16 0.39 0.11", "N -1.99 -0.34 0.28", "N -3.17 1.83 0.00", "B -0.59 -3.89 0.00", "B -1.85 -1.73 0.11", "N -0.54 -2.40 0.02"]}, "run_times": ["relaxation with r²SCAN+rVV10 in our DFT code (2 atoms): 4 s on 8 vCPUs (AMD EPYC).", "starting structures, relaxed by the learned potential PET-MAD-S 1.6 (70 atoms): 67 s on 4 vCPUs (AMD EPYC).", "r²SCAN+rVV10 relaxations in our DFT code, with searches for lower electronic states, 21 runs (70 to 71 atoms): 45 to 178 s each on 16 vCPUs (AMD EPYC).", "a search for resting places and paths, by the learned potential PET-MAD-S 1.6 (71 atoms): 491 s on 8 vCPUs (AMD EPYC).", "r²SCAN+rVV10 climbing elastic band in our DFT code, with a search for lower electronic states at its top, 2 runs (71 atoms): 303 to 393 s each on 16 vCPUs (AMD EPYC).", "single points in our DFT code, with searches for lower electronic states, by r²SCAN+rVV10, rev-vdW-DF2, RPBE, 4 runs (1 to 71 atoms): 37 to 135 s each on 16 vCPUs (AMD EPYC).", "HSE06+rVV10 single point in our DFT code, started from r²SCAN+rVV10's, with searches for lower electronic states, 2 runs (70 to 71 atoms): 19 to 25 s each on one H200.", "HSE06+rVV10 single point in our DFT code, started from r²SCAN+rVV10's, with searches for lower electronic states, 2 runs (1 to 71 atoms): 12 to 19 s each on one H100.", "single points in our DFT code, with searches for lower electronic states, by r²SCAN+rVV10 (70 atoms): 39 s on 16 vCPUs (AMD EPYC).", "r²SCAN+rVV10 relaxation of the solid metal in our DFT code (1 atoms): 8 s on 8 vCPUs (AMD EPYC)."]}